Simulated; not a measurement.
{"formula": "AgCu2SnF8", "space_group": "C2/m", "property": "Mössbauer parameters", "of": {"nucleus": "119Sn"}, "method": {"name": "r²SCAN", "program": "dft", "known_error": "In our tests its isomer shifts missed 27 measured ones by 0.12 mm/s on average, and its splittings were typically a quarter off, and too large for tin(II)."}, "notes": ["The parameters are for atoms at rest. Velocities are for the γ ray of 23.87 keV. They are calculated without the U, on the structure and in the magnetic order that r²SCAN+U gave. The splitting has the sign of eQVzz, for the excited level's tabulated quadrupole moment Q of −132 mb (Stone, IAEA, INDC(NDS)-0833, 2021).", "The hyperfine field rests on the calculated magnetic order, leaves out its orbital and dipolar parts, and isn't given as a value. At Sb in Pd₂MnSb it was 15% too large (Phys. Rev. C 13, OSTI 7362589).", "The isomer shift is against CaSnO₃ or SnO₂, from the density at the nucleus by a straight line that is fitted to the measured shifts of 27 sites. How well it ranks similar crystals hasn't been tested.", "Spin–orbit coupling is left out, which can move the gradients at and beside Sn. In our tests it moved some heavy elements' by next to nothing, and Bi's in Bi₂Se₃ by over half.", "The gradients are those of the magnetic state, whose order, uneven filling of the orbitals or slight distortion can give a site a gradient or an asymmetry that the structure's symmetry forbids.", "The remaining notes are on the crystal's structure and ground state.", "r²SCAN+U can choose the wrong magnetic order, or give one to a crystal that really has none."], "caution": "The crystal's structure or ground state is in some doubt; see the notes after the results.", "structure": {"cell": {"a": 7.09, "b": 6.799, "c": 7.127, "beta": 100.35}, "sites": [["Ag", "2a", 0, 0, 0], ["Cu", "4i", 0.4762, 0, 0.7761], ["Sn", "2c", 0, 0, 0.5], ["F", "4i", 0.2846, 0, 0.5319], ["F", "4i", 0.3199, 0, 0.0042], ["F", "8j", 0.0189, 0.2023, 0.7016]], "relaxed_in": "r²SCAN+U (U = 3 eV on Cu)", "starting_structure": "a calculated one from the Alexandria database"}, "values": {"sites": {"Sn": {"isomer_shift_mm_per_s": -0.14, "quadrupole_splitting_mm_per_s": -0.18, "Vzz_1e21_V_per_m2": 2.04, "asymmetry": 0.66, "Vzz_axis": "at 77° to its shortest bond (to F)", "contact_hyperfine_field_T": null}}}, "ground_state": {"method": "r²SCAN+U", "program": "dft", "energy_above_hull_meV_per_atom": 106, "magnetic_order": "ferromagnetic"}, "notes_on_the_results": {"notes": ["At Sn the calculation gives a contact hyperfine field of −21.5 T, counted as positive along the crystal's net spin moment.", "By Löwdin's projections, Sn's valence shell holds 0.74 s and 1.21 p electrons, of which the p orbital along the axis of Vzz holds 0.40 electrons, and the two across it 0.40 each on average. These counts move charge from anions to cations, so they compare only between sites with like neighbours, and to about 0.03 electron. In our tests an imbalance of under 0.2 electron followed the gradient poorly. In a few test crystals an s electron was worth about +3.6 mm/s of shift, and a p electron −0.4.", "The remaining notes are on the crystal's structure and ground state.", "The electrons with a U may settle in several states, and this is the lowest that a search found in this cell.", "The ground state's Fermi level lies about 0.3 eV above a gap of about 0.9 eV, with 1 electron between them for every 12 atoms, and about 0.2 eV below a gap of about 0.4 eV, with 1 hole between them for every 12 atoms.", "The crystal comes out as a metal with its U, which suits insulators: a U favours moments, and an order of charges or orbitals that would open a gap can be missed."]}, "run_times": {"this_property": ["r²SCAN single point (12 atoms, 64 k-points, spin-polarised): 27 s on 4 vCPUs (AMD EPYC).", "r²SCAN single point, 2 runs (12 atoms, 605 k-points, spin-polarised): 54 to 60 s each on 16 vCPUs (AMD EPYC).", "r²SCAN single point with electric field gradients, 2 runs (12 atoms, spin-polarised): 52 s (605 k-points) and 84 s (1,183 k-points) on 16 vCPUs (AMD EPYC).", "Together these used 68 vCPU-minutes."]}}